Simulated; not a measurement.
{"formula": "Er2Co(SO4)2(TeO3)2", "space_group": "P-1", "property": "orbital make-up of the electronic states", "method": {"name": "r²SCAN+U (U = 2.3 eV on Co), with Löwdin's projections of the states", "program": "our DFT code", "known_error": "In our tests on eleven compounds of Cr to Ni, VASP's U, which acts on other orbitals than our DFT code's, gave the d states 1 to 9 points more of the valence edge, in one made the lowest empty state another band's, and moved the d states' centre up by up to 0.4 eV and the anion's p down by up to 0.6 in the five where those were compared, while another choice of orbitals often changes a share by 10 to 60% of itself."}, "notes": ["Our DFT code projects the states on free atoms' orbitals, made orthogonal by Löwdin's method, and our own script averages over energy, so counts and shares are approximate.", "A shell's centre is the mean energy of the middle 80% of its filled states, over all its element's atoms, and its marks are the means around their 10% and 90% points. Its count includes its share of the bonds, so a formally empty shell has one too.", "What a shell has below the lowest energy that is counted, as in the 2s bands of N, O and F, is left out, so its count can be short.", "Energies are from the valence-band top, and states are counted down to −12 eV, or −17 for Te 5s. A shell may have gaps between its marks, so its centre is a mean and needn't be a level. Weight in a distant band can pull a mark far out, and the centre too.", "The U lowers the filled states of the shell that it acts on and raises the empty ones, so these figures depend on its size.", "The shares of the highest filled and the lowest empty state are means over any states that are degenerate with them. Those within 0.3 eV can differ, since a flatter band nearby can outweigh that state.", "The rest of the states lies in shells that aren't named, such as most elements' outer s, or in no orbital, as between the atoms. Most metals' empty p shells aren't projected on, so their neighbours' counts and shares take in part of that weight.", "The d shell of Er is wide enough to take in part of the neighbours' states, so its weight in the filled states can be too high.", "These states are calculated without spin–orbit coupling, which would split Te 5p.", "The remaining notes are on the crystal's structure and ground state.", "Er is calculated as trivalent, with its 4f electrons held in the core, so their moment and levels are left out. Its PAW file is pslibrary's, regenerated with an added f projector that was set by agreement with VASP.", "VASP's runs for spin–orbit coupling didn't start from the ground state's filling of the orbitals, and with a U they may have ended in others.", "In our tests on oxides, the gap in r²SCAN with a U missed measured ones by 0.5 eV on average, and was about as often too wide as too narrow.", "The ground state's values with spin–orbit coupling are our DFT code's without it, plus the changes that VASP finds in r²SCAN+U, since our DFT code can't add it with our PAW files that hold 4f electrons in the core.", "r²SCAN+U can choose the wrong magnetic order, or give one to a crystal that really has none."], "caution": "The crystal's structure or ground state is in some doubt; see the notes after the results.", "values": {"filled_shells": {"Er 5d": {"electrons_per_atom": 1.1, "centre_eV": -4.17, "lower_mark_eV": -8.1, "upper_mark_eV": -1.7}, "Co 3d": {"electrons_per_atom": 7.2, "centre_eV": -2.26, "lower_mark_eV": -5.1, "upper_mark_eV": -0.1}, "Te 5s": {"electrons_per_atom": 1.3, "centre_eV": -8.32, "lower_mark_eV": -10.1, "upper_mark_eV": -1.5}, "Te 5p": {"electrons_per_atom": 1.9, "centre_eV": -4.42, "lower_mark_eV": -6.0, "upper_mark_eV": -1.4}, "S 3p": {"electrons_per_atom": 1.2, "centre_eV": -7.19, "lower_mark_eV": -7.9, "upper_mark_eV": -4.9}, "O 2p": {"electrons_per_atom": 4.9, "centre_eV": -3.44, "lower_mark_eV": -7.3, "upper_mark_eV": -1.3}}, "shares_within_0.3_eV_of_the_valence_band_top_percent": {"Co 3d": 61, "O 2p": 35, "Te 5p": 1, "Er 5d": 1, "the rest": 2}, "shares_within_0.3_eV_of_the_conduction_band_bottom_percent": {"Co 3d": 92, "O 2p": 3, "Te 5p": 3, "Er 5d": 1, "the rest": 2}, "shares_of_the_highest_filled_state_percent": {"Co 3d": 65, "O 2p": 30, "Te 5p": 2, "Er 5d": 1, "the rest": 1}, "shares_of_the_lowest_empty_state_percent": {"Co 3d": 89, "Te 5p": 6, "O 2p": 2, "Er 5d": 1, "the rest": 2}, "other_spins_edge_below_the_valence_band_top_eV": 0.03, "other_spins_edge_above_the_conduction_band_bottom_eV": 0.38, "top_and_bottom_have_opposite_spins": false}, "structure": {"cell": {"a": 5.228, "b": 7.756, "c": 8.041, "alpha": 64.59, "beta": 72.86, "gamma": 85.71}, "sites": [["Er", "2i", 0.0779, 0.2517, 0.5186], ["Co", "1a", 0, 0, 0], ["Te", "2i", 0.4856, 0.7243, 0.1637], ["S", "2i", 0.2369, 0.7555, 0.7469], ["O", "2i", 0.0978, 0.5939, 0.7522], ["O", "2i", 0.1331, 0.7735, 0.9295], ["O", "2i", 0.179, 0.9269, 0.5849], ["O", "2i", 0.2474, 0.5585, 0.3983], ["O", "2i", 0.2516, 0.9215, 0.1723], ["O", "2i", 0.2746, 0.1957, 0.7458], ["O", "2i", 0.4728, 0.2692, 0.2893]], "relaxed_in": "r²SCAN+U (U = 2.3 eV on Co)", "starting_structure": "a calculated one from the Materials Project"}, "ground_state": {"method": "r²SCAN+U", "program": "our DFT code", "energy_above_hull_meV_per_atom": 0, "magnetic_order_without_4f_moments": "ferromagnetic", "kind_of_order_is_decided_in_this_method": false}, "notes_on_the_results": {"notes": ["The remaining notes are on the crystal's structure and ground state.", "The magnetic order is undecided, since the lowest states are too close to rank with confidence.", "The electrons with a U may settle in several states, and this is the lowest that a search found in this cell."]}, "run_times": {"this_property": ["Our DFT code, r²SCAN+U single point with density of states (21 atoms, 80 k-points, 704-point k-mesh for the density of states, spin-polarised): 2.6 min on 16 vCPUs (AMD EPYC)."]}}